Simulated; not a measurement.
{"formula": "YPt2O6", "space_group": "P-31m", "property": "optical response and colour of a metal", "method": {"name": "r²SCAN", "program": "dft", "known_error": "In our tests on 21 metals, its reflectance near 633 nm missed the measured one by 4 percentage points in the median, but by 19 to 28 in copper, TiN and AuAl₂, and in an earlier test by 38 in VN."}, "notes": ["The spectrum is that of independent particles, without local fields or spin–orbit coupling. The free electrons' damping isn't calculated, but taken as 0.1 eV. The transitions between bands are smeared by 0.1 eV, and their lifetimes, which would smooth peaks and dips, are left out.", "A reflectance is a flat surface's at normal incidence, and the colour is that of its mirror reflection in daylight. They and ε are means over polarisations. The film is free-standing and has that mean ε, and the sunlight is AM1.5G. The sphere is far smaller than the wavelength, and a value for a range is a mean over photon energy.", "These are the figures of the magnetic order that is given, and can change much with that order. The plasma energy and colour can be far off if the moments are false.", "The lowest plasmon is taken as the first energy at which ε₁ rises through zero with an ε₂ under 2, or under 5 if that zero is sharp. The strongest peak of energy loss can lie far higher.", "The remaining notes are on the crystal's structure and ground state.", "Without a U, r²SCAN can turn an insulating oxide or halide with moments into a metal.", "r²SCAN can give a metal moments that are too large, or that the real one lacks, and can choose the wrong order."], "caution": "The crystal's structure or ground state is in some doubt; see the notes after the results.", "structure": {"cell": {"a": 5.212, "c": 4.793}, "sites": [["Y", "1a", 0, 0, 0], ["Pt", "2d", "1/3", "2/3", 0.5], ["O", "6k", 0.3546, 0, 0.2778]], "relaxed_in": "r²SCAN", "starting_structure": "a calculated one from the Alexandria database"}, "values": {"unscreened_plasma_energy_of_free_electrons_eV": 1.42, "least_unscreened_plasma_energy_over_polarisations_eV": 1.14, "polarisation_of_plasmon_and_onset": "along c", "lowest_plasmon_eV": 0.9, "interband_onset_eV": null, "width_of_clear_window_above_plasmon_eV": 0.0, "reflectance_percent": {"450 nm": 21, "550 nm": 20, "633 nm": 16, "650 nm": 15}, "permittivity_at_633_nm": {"ε1": 5.3, "ε2": 0.44}, "interband_ε2": {"0.5 eV": 5.9, "0.75 eV": 6.8, "1 eV": 2.9, "1.25 eV": 0.3, "1.5 eV": 0.44, "2 eV": 0.3, "3 eV": 2.2, "5 eV": 5.9}, "colour_CIELAB": {"L*": 51, "a*": -4, "b*": -3, "C*": 5}, "sunlight_absorbed_by_an_opaque_piece_percent": 80, "daylight_through_a_10_nm_film_percent": 82, "width_of_hyperbolic_range_eV": 0.0, "absorption_of_a_small_sphere_in_water_um2_per_um3": {"400 to 700 nm": 3.5, "700 to 1350 nm": 4.5}, "mean_interband_ε2_from_800_to_2500_nm": 3.0}, "ground_state": {"method": "r²SCAN", "program": "dft", "energy_above_hull_meV_per_atom": 97, "magnetic_order": "ferromagnetic"}, "notes_on_the_results": {"notes": ["The free electrons' plasma energy is 1.42 eV (1.1 across c and 1.9 along c). The plasmon is given for light polarised along c, where the crystal conducts best. With the transitions between bands, the lowest plasmon lies at 0.90 eV, where that polarisation's ε₁ rises through zero and ε₂, with the free electrons' part, is 1.8. By axis, the lowest plasmons are: none under 8 eV (a zero at 0.55 eV is too damped) across c and 0.90 eV along c.", "Up to 8 eV, the mean ε₂ of the transitions between bands has local peaks of 1.1 at 1.7 eV, 3.3 at 3.4 eV and 10 at 6.4 eV. For light polarised along c, the ε₂ of the transitions between bands is already over 1 at 0.3 eV, the lowest energy that is looked at, so no onset is given. But it falls under 1 higher up. Counting only energies below 5 eV, it stays there longest from 1.09 eV, and that stretch ends at 2.59 eV. It is over 1 at the plasmon, so no clear window, in which it would stay under 1, opens there.", "At 633 nm, depending on the polarisation, it reflects 17% across c and 13% along c, a contrast of 4 points.", "Between 0.5 and 5 eV, a small sphere of it in water absorbs with its most prominent peak at 1.00 eV, where its cross-section for each volume is 15 μm² per μm³ and ε is −0.89 + 3.9i for the polarisation that absorbs most. The sphere's plasmon needs ε₁ near −3.5 and a small ε₂.", "From 6.41 eV to 7.75 eV, ε₁ is negative for one polarisation and positive for another, and that is the widest of several such stretches. But to count as hyperbolic it has to be larger in size than ε₂ in both, and no such range is 0.05 eV wide. Within that stretch it comes nearest at 7.25 eV, where ε is −1.2 + 2.2i across c and 1.8 + 3.4i along c.", "The remaining notes are on the crystal's structure and ground state.", "The Pt ions lie on a symmetry axis and, by a rough count from the net moment, may have their d level partly filled. Uniform strains that split it led to no clearly lower state, but no run started from a Jahn–Teller distortion that alternates from ion to ion. So r²SCAN could have missed a gap that needs such a distortion, or an order of the orbitals or charges.", "Spin–orbit coupling takes the ground state's density of states at the Fermi level from 0.57 to 0.82 per eV per atom. So large a change may come from a sharp peak, and is then unreliable.", "Spin–orbit coupling takes the ground state's largest spin moment from 0.16 to 0.09 μB."]}, "run_times": {"this_property": ["r²SCAN single point with independent-particle optics (9 atoms, 1,100 k-points, 94 bands, k·p interpolation between the k-points, spin-polarised): 35 s on 16 vCPUs (AMD EPYC)."]}}